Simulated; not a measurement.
{"material": "amorphous SiO₂/largely crystalline HfO₂ with an oxide layer of Yb", "family": "dipole layers between amorphous silica and largely crystalline hafnia", "design": {"dopant": "Yb", "codopant": null, "share": 50}, "added_cations_1e14_per_cm2": {"Yb": 7.26}, "method": "Learned potentials made this structure. NEP89 quenched the two films, and PET-MAD relaxed them, and then, with every mass set to 25 u, melted the middle of the stack at 5000 K, held it at 3200 K for 4.5 ps, cooled it to 1400 K in 9 ps and then to 100 K, and relaxed it. r²SCAN in VASP at 420 eV (PAW, Γ point, dipole correction) then relaxed it for up to 12 steps, towards 0.12 eV/Å. Atoms tagged 0 stayed where the potentials put them, and those tagged 2 moved as one body. A threshold shift is the vacuum step of a blank, which is the same stack with a layer of HfO₂, less this stack's. The learned potential is poor for open 4f shells, so it melted Lu in place of Yb, and only the DFT relaxation tells the two apart. There Yb is trivalent, with its 4f electrons held in the core, so their levels are left out of the gap. Our DFT code has no PAW file of Eu, Gd or Yb with 4f in the core, so VASP calculated these cells. The undoped ones are our DFT code's.", "check_against_measurements": "This method missed its check: for six elements, differences between mean shifts were 0.32 V off, where 0.25 was allowed and predicting no change gives 0.44. That supports a large change's direction, and not its size. The other quantities are unchecked. No measured shift was compared for Yb.", "limits": "There is no silicon channel, gate metal or fixed charge, and the layer was put at the interface by hand. The potentials have no explicit long-range electrostatics. PET-MAD's energies favour large dipoles more than r²SCAN's do, so it probably exaggerates differences between layers. The slab's free faces can set its gap. The melt's height is fixed by an assumed volume for each oxide, which the added thickness mostly repeats.", "note": "This is one small glass. Its step scatters from glass to glass by 0.6 to 1.2 V, depending on the layer, so only the mean of many is a prediction. A state's shares are of its weight inside VASP's PAW spheres, and another division would give other shares.", "zero_of_the_shifts": "The blank only adds HfO₂ to HfO₂, which should shift nothing, yet its vacuum step lies 0.26 ± 0.05 V from that of the stack with no layer, for an unknown cause. So the zero of these shifts is unsure by about that much, and those from the blank were mostly more negative than the measured ones.", "threshold_shift_of_all_cells_V": {"mean": -0.272, "standard_error": 0.088, "cells": 127, "mean_from_the_stack_with_no_layer": -0.004}, "r2SCAN": {"vacuum_step_hafnia_less_silica_eV": -0.98, "slab_gap_eV": 4.501, "highest_filled_state_shares": {"Si": 0.0, "O": 0.91, "Hf": 0.02, "Yb": 0.07}, "lowest_empty_state_shares": {"Si": 0.0, "O": 0.15, "Hf": 0.85, "Yb": 0.0}, "threshold_shift_V": -0.933, "largest_force_left_eV_per_angstrom": 0.416, "dopants": {"Yb": {"effective_coordination_number": 4.85, "oxygen_bond_angstrom": 2.19, "share_of_its_oxygens_on_Si": 0.56, "share_of_its_oxygens_on_Hf": 0.4}}, "Si_O_Si_bridges": 41, "oxygens_on_one_Si": 14, "O_O_bonds": 0}, "structure_from_the_learned_potentials": {"cell_angstrom": [10.5, 10.5, 29.0], "elements": "Si Si O O O O Si Si O Si Si Si O O Si O O O O O Si Si Si O Si Si O O Si Si O Si O O O O O Si Si O O O O O O O O O O O Si O Si O O O Si O O O Si O O O O O O O O Si Si O O O O O O O O Hf Hf O Hf Hf O O Hf O O Hf Hf O O O Hf O O O O O O O Hf O O Hf Hf Hf Hf O O Hf Hf O O O Hf Hf O O O O O O Hf O O Hf Hf O O O O Hf O O Hf O O O Hf O Hf O O O Yb O O Yb O O Yb O Yb O O Yb Yb O Yb O O Yb", "tags": "01010001011101111101010101100000111011110001101110110101101000011001101012222211222222211221121212121111111222211221222111212212121221111122111111111111111111111111", "positions_angstrom": [[0.085, 1.847, 6.197], [1.953, 6.75, 10.094], [5.733, 1.923, 8.86], [1.312, 5.326, 9.809], [9.48, 2.924, 5.566], [9.494, 8.159, 6.137], [8.336, 3.964, 6.193], [8.129, 6.016, 15.168], [6.788, 7.422, 5.908], [4.285, 2.414, 11.214], [6.741, 1.289, 9.904], [2.267, 0.149, 11.497], [6.843, 3.628, 5.618], [3.172, 6.715, 11.251], [4.058, 8.149, 11.225], [4.969, 0.866, 14.161], [5.382, 8.652, 11.989], [8.459, 7.484, 14.491], [8.656, 5.58, 6.089], [9.266, 8.868, 9.928], [0.212, 9.227, 6.488], [10.427, 4.93, 10.616], [4.4, 2.756, 8.465], [0.41, 4.84, 12.13], [8.275, 7.118, 6.569], [8.531, 7.411, 9.749], [7.668, 9.887, 12.278], [4.267, 8.167, 5.126], [3.259, 9.254, 5.876], [3.869, 7.798, 8.244], [1.657, 8.867, 5.765], [5.261, 3.991, 5.879], [7.836, 0.812, 18.037], [7.234, 7.644, 10.665], [3.763, 3.235, 12.455], [4.216, 2.88, 5.254], [2.968, 9.198, 11.846], [8.568, 9.095, 14.864], [6.786, 9.098, 11.233], [3.933, 3.324, 9.889], [1.594, 2.156, 5.648], [10.28, 0.24, 6.001], [2.362, 7.375, 8.672], [4.559, 8.151, 9.665], [1.822, 3.266, 14.708], [8.092, 7.309, 8.19], [8.265, 1.694, 9.478], [3.5, 1.022, 10.895], [5.987, 1.96, 11.324], [3.715, 9.208, 7.447], [8.542, 3.015, 14.902], [0.919, 7.879, 10.577], [5.203, 6.975, 5.805], [9.091, 1.959, 13.776], [8.313, 3.641, 7.774], [9.908, 9.525, 14.059], [0.338, 9.147, 9.723], [0.012, 2.103, 7.799], [1.068, 10.431, 10.4], [4.516, 6.73, 7.245], [3.172, 1.799, 5.925], [5.078, 5.465, 5.18], [3.427, 1.845, 7.536], [9.307, 6.084, 10.245], [9.936, 3.566, 9.901], [3.462, 0.288, 5.369], [4.916, 3.97, 7.492], [0.252, 6.086, 19.921], [6.55, 10.191, 10.014], [9.313, 2.744, 8.667], [4.891, 6.26, 15.082], [0.502, 9.185, 8.107], [9.239, 9.175, 16.376], [4.211, 4.294, 22.061], [1.735, 2.539, 23.819], [4.544, 6.044, 23.873], [9.794, 2.537, 23.874], [1.735, 6.042, 23.82], [1.278, 6.111, 14.955], [9.247, 6.03, 18.502], [3.101, 9.541, 22.346], [6.984, 9.543, 23.818], [5.689, 7.79, 23.448], [0.437, 4.286, 23.449], [4.211, 0.792, 22.062], [1.683, 7.792, 21.86], [0.436, 7.788, 23.447], [4.358, 6.432, 16.59], [5.543, 2.541, 20.051], [0.44, 0.787, 23.449], [8.352, 9.54, 22.346], [4.383, 2.313, 16.535], [5.134, 4.241, 18.307], [9.464, 0.789, 22.061], [4.052, 2.534, 18.508], [6.934, 7.788, 21.86], [8.071, 7.76, 18.325], [1.735, 9.539, 23.819], [8.062, 9.628, 20.165], [6.985, 6.043, 23.82], [2.774, 5.967, 20.177], [2.767, 9.576, 20.214], [6.601, 4.301, 19.732], [2.53, 4.333, 18.016], [8.067, 2.446, 20.139], [1.472, 7.794, 19.712], [1.365, 4.293, 19.758], [3.1, 6.044, 22.346], [5.686, 0.79, 23.448], [4.543, 9.54, 23.873], [6.981, 2.539, 23.818], [3.911, 9.668, 18.343], [9.309, 9.534, 18.393], [9.794, 6.038, 23.871], [1.684, 4.291, 21.863], [1.786, 0.772, 12.874], [8.35, 2.537, 22.347], [8.351, 6.038, 22.346], [4.541, 2.544, 23.874], [5.536, 6.255, 19.626], [2.753, 2.621, 20.171], [10.48, 4.298, 18.172], [9.461, 4.286, 22.062], [7.977, 4.279, 18.294], [3.101, 2.543, 22.346], [6.933, 0.79, 21.862], [2.676, 0.807, 18.251], [5.686, 4.292, 23.45], [9.273, 2.531, 18.418], [6.931, 4.292, 21.863], [0.223, 2.549, 19.914], [1.684, 0.793, 21.861], [9.462, 7.789, 22.059], [6.79, 7.793, 19.832], [5.236, 0.848, 18.351], [0.221, 7.757, 17.96], [6.691, 0.808, 19.761], [5.52, 9.289, 19.562], [4.212, 7.792, 22.059], [9.794, 9.538, 23.873], [1.329, 0.775, 19.736], [10.399, 0.789, 18.153], [3.929, 5.887, 18.381], [2.96, 7.823, 18.31], [7.283, 10.057, 14.933], [4.199, 4.947, 14.407], [2.162, 4.979, 13.319], [9.578, 2.843, 16.184], [8.554, 4.598, 14.423], [0.745, 4.432, 16.153], [0.257, 9.473, 19.869], [4.415, 7.534, 14.224], [3.808, 9.499, 14.519], [8.036, 5.995, 20.234], [3.968, 2.821, 14.597], [1.826, 9.669, 15.321], [9.221, 5.978, 16.407], [7.023, 1.041, 13.333], [6.009, 0.839, 16.314], [6.522, 6.013, 15.294], [0.567, 8.026, 15.734], [7.02, 2.489, 15.143], [4.628, 9.632, 16.468], [0.474, 0.791, 14.43]]}, "structure_after_r2SCAN": {"cell_angstrom": [10.5, 10.5, 29.0], "elements": "Si Si O O O O Si Si O Si Si Si O O Si O O O O O Si Si Si O Si Si O O Si Si O Si O O O O O Si Si O O O O O O O O O O O Si O Si O O O Si O O O Si O O O O O O O O Si Si O O O O O O O O Hf Hf O Hf Hf O O Hf O O Hf Hf O O O Hf O O O O O O O Hf O O Hf Hf Hf Hf O O Hf Hf O O O Hf Hf O O O O O O Hf O O Hf Hf O O O O Hf O O Hf O O O Hf O Hf O O O Yb O O Yb O O Yb O Yb O O Yb Yb O Yb O O Yb", "tags": "01010001011101111101010101100000111011110001101110110101101000011001101012222211222222211221121212121111111222211221222111212212121221111122111111111111111111111111", "positions_angstrom": [[0.085, 1.847, 6.197], [1.927, 6.746, 10.087], [5.733, 1.923, 8.86], [1.266, 5.328, 9.823], [9.48, 2.924, 5.566], [9.494, 8.159, 6.137], [8.336, 3.964, 6.193], [7.704, 5.965, 15.182], [6.788, 7.422, 5.908], [4.269, 2.398, 11.226], [6.736, 1.264, 9.899], [2.202, 0.146, 11.529], [6.843, 3.628, 5.618], [3.127, 6.721, 11.24], [4.007, 8.138, 11.236], [4.578, 0.781, 14.232], [5.328, 8.606, 12.019], [8.066, 7.43, 14.515], [8.656, 5.58, 6.089], [9.23, 8.89, 9.927], [0.212, 9.227, 6.488], [10.368, 4.952, 10.609], [4.4, 2.756, 8.465], [0.272, 4.916, 12.147], [8.275, 7.118, 6.569], [8.494, 7.432, 9.752], [7.529, 9.927, 12.335], [4.267, 8.167, 5.126], [3.259, 9.254, 5.876], [3.869, 7.798, 8.244], [1.657, 8.867, 5.765], [5.261, 3.991, 5.879], [7.245, 0.757, 18.06], [7.21, 7.651, 10.69], [3.86, 3.178, 12.524], [4.216, 2.88, 5.254], [2.91, 9.196, 11.854], [8.155, 9.04, 14.903], [6.724, 9.091, 11.258], [3.911, 3.298, 9.895], [1.594, 2.156, 5.648], [10.28, 0.24, 6.001], [2.362, 7.375, 8.672], [4.532, 8.168, 9.678], [1.38, 3.355, 14.739], [8.092, 7.309, 8.19], [8.259, 1.677, 9.46], [3.419, 1.032, 10.943], [5.94, 1.897, 11.313], [3.715, 9.208, 7.447], [8.139, 2.947, 14.976], [0.889, 7.883, 10.552], [5.203, 6.975, 5.805], [8.732, 1.891, 13.866], [8.313, 3.641, 7.774], [9.55, 9.477, 14.18], [0.303, 9.16, 9.717], [0.012, 2.103, 7.799], [1.01, 10.445, 10.424], [4.516, 6.73, 7.245], [3.172, 1.799, 5.925], [5.078, 5.465, 5.18], [3.427, 1.845, 7.536], [9.266, 6.097, 10.214], [9.914, 3.568, 9.911], [3.462, 0.288, 5.369], [4.916, 3.97, 7.492], [-0.344, 6.063, 19.963], [6.526, 10.163, 10.008], [9.313, 2.744, 8.667], [4.469, 6.226, 15.157], [0.502, 9.185, 8.107], [8.757, 9.136, 16.442], [3.564, 4.267, 22.066], [1.087, 2.512, 23.824], [3.896, 6.017, 23.878], [9.146, 2.51, 23.878], [1.087, 6.014, 23.825], [0.801, 6.153, 15.19], [8.657, 6.001, 18.549], [2.453, 9.514, 22.351], [6.336, 9.515, 23.822], [5.041, 7.763, 23.452], [-0.21, 4.259, 23.454], [3.564, 0.765, 22.067], [1.036, 7.764, 21.865], [-0.211, 7.76, 23.452], [4.036, 6.497, 16.688], [4.965, 2.504, 20.036], [-0.208, 0.76, 23.454], [7.704, 9.513, 22.351], [3.919, 2.264, 16.54], [4.483, 4.209, 18.364], [8.816, 0.761, 22.066], [3.498, 2.478, 18.506], [6.286, 7.76, 21.865], [7.484, 7.735, 18.353], [1.087, 9.512, 23.824], [7.439, 9.587, 20.194], [6.338, 6.016, 23.825], [2.183, 5.948, 20.185], [2.163, 9.545, 20.212], [5.981, 4.287, 19.741], [1.905, 4.377, 17.976], [7.472, 2.391, 20.167], [0.871, 7.77, 19.738], [0.782, 4.277, 19.778], [2.452, 6.016, 22.351], [5.039, 0.763, 23.453], [3.895, 9.513, 23.878], [6.334, 2.512, 23.823], [3.333, 9.627, 18.334], [8.716, 9.495, 18.454], [9.147, 6.011, 23.876], [1.036, 4.263, 21.868], [1.672, 0.682, 12.946], [7.703, 2.51, 22.352], [7.703, 6.011, 22.351], [3.893, 2.516, 23.879], [4.933, 6.224, 19.633], [2.168, 2.611, 20.161], [9.875, 4.272, 18.262], [8.814, 4.259, 22.067], [7.378, 4.239, 18.338], [2.453, 2.515, 22.351], [6.286, 0.762, 21.867], [2.092, 0.774, 18.259], [5.038, 4.264, 23.454], [8.704, 2.512, 18.481], [6.284, 4.265, 21.868], [-0.352, 2.523, 19.951], [1.036, 0.765, 21.866], [8.814, 7.762, 22.064], [6.18, 7.758, 19.84], [4.64, 0.788, 18.39], [-0.378, 7.742, 18.052], [6.101, 0.773, 19.779], [4.903, 9.223, 19.558], [3.565, 7.765, 22.064], [9.146, 9.511, 23.878], [0.738, 0.745, 19.748], [9.799, 0.755, 18.231], [3.346, 5.889, 18.383], [2.327, 7.798, 18.276], [6.844, 9.968, 14.943], [3.734, 4.876, 14.607], [1.779, 5.219, 13.592], [9.128, 2.811, 16.286], [8.149, 4.528, 14.474], [0.273, 4.393, 16.293], [-0.344, 9.449, 19.918], [3.867, 7.416, 14.218], [3.386, 9.465, 14.533], [7.417, 5.973, 20.252], [3.505, 2.742, 14.572], [1.41, 9.695, 15.383], [8.7, 5.923, 16.485], [6.639, 0.987, 13.392], [5.529, 0.763, 16.361], [6.094, 5.981, 15.25], [0.146, 8.079, 15.901], [6.628, 2.386, 15.198], [4.125, 9.576, 16.503], [0.144, 0.742, 14.365]]}, "run_times": ["melt and quench of 2 cells with the learned potential PET-MAD, 64 runs (164 atoms): 2,050 to 5,884 s each on 4 vCPUs (AMD EPYC, Intel Xeon).", "r²SCAN relaxation in VASP, 128 runs (164 atoms): 921 to 14,231 s each on 16 vCPUs (AMD EPYC, Intel Xeon).", "HSE06 single point in VASP, 4 runs (164 atoms): 1,206 to 1,840 s each on 16 vCPUs (AMD EPYC)."]}